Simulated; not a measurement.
{"formula": "Lu11Y5O24", "space_group": "C2", "property": "refractive index and optical absorption", "method": {"name": "r²SCAN by independent particles, moved to HSE06's gap, without excitons, local fields, phonons or spin–orbit coupling", "program": "dft", "known_error": "In our tests on 54 crystals with direct gaps over 1.2 eV, it missed the refractive index measured below the gap by 3% on average, while Abbe numbers were about a quarter too high, and absorption near the edge was often only half the measured."}, "notes": ["r²SCAN puts lutetium's filled 4f level too high, so it may form the valence top here or mix into it, where a real crystal's doesn't.", "The remaining notes are on the crystal's structure and ground state.", "The gap in r²SCAN is typically 20 to 30% too narrow, by our tests."], "values": {"refractive_index_at_long_wavelengths": 1.92, "electronic_permittivity": 3.67, "refractive_index_at_589_nm": 1.94, "birefringence_at_long_wavelengths": 0.001, "birefringence_at_589_nm": 0.001, "abbe_number": 48, "onset_of_direct_absorption_at_1_per_μm_eV": 5.58, "onset_above_band_gap_eV": 0.05, "onset_of_direct_absorption_at_10_per_μm_eV": 6.58, "direct_absorption_at_589_nm_per_μm": 0, "efficiency_of_an_ideal_solar_cell_0.5_μm_thick_by_direct_absorption_percent": 0.0}, "structure": {"cell": {"a": 14.745, "b": 10.435, "c": 10.433, "beta": 134.96}, "sites": [["Lu", "2a", 0, 0, 0], ["Lu", "2a", 0, 0.5003, 0], ["Lu", "2b", 0, 0.4363, 0.5], ["Lu", "4c", 0.0318, 0.219, 0.7824], ["Lu", "4c", 0.0324, 0.7177, 0.2821], ["Lu", "4c", 0.2493, 0.4687, 0.0307], ["Lu", "4c", 0.2495, 0.4681, 0.5318], ["Y", "2b", 0, 0.9371, 0.5], ["Y", "4c", 0.2494, 0.2176, 0.2493], ["Y", "4c", 0.2491, 0.7194, 0.2482], ["O", "4c", 0.1065, 0.3486, 0.0071], ["O", "4c", 0.1066, 0.5877, 0.5071], ["O", "4c", 0.1064, 0.8488, 0.2059], ["O", "4c", 0.1088, 0.0901, 0.7104], ["O", "4c", 0.1187, 0.6183, 0.9756], ["O", "4c", 0.1195, 0.1182, 0.2631], ["O", "4c", 0.1196, 0.3175, 0.4768], ["O", "4c", 0.1208, 0.8172, 0.766], ["O", "4c", 0.1502, 0.0747, 0.0201], ["O", "4c", 0.15, 0.3626, 0.7804], ["O", "4c", 0.151, 0.5749, 0.2811], ["O", "4c", 0.1527, 0.8593, 0.5208]], "relaxed_in": "r²SCAN", "starting_structure": "a guess, made by putting other elements into another crystal's structure, and relaxing or resizing it with learned potentials"}, "ground_state": {"method": "r²SCAN", "program": "dft", "energy_above_hull_meV_per_atom": 2, "magnetic_order": "none"}, "notes_on_the_results": {"notes": ["Every transition is moved up by 1.19 eV, which makes the least direct gap 5.53 eV, as in HSE06. That is also its band gap.", "The transition across r²SCAN's least direct gap, at Γ, is allowed: its Kane energy 2|p|²/m is 2.70 eV, as a mean over polarisations. That is summed over the 3 transitions within about 0.03 eV of the lowest.", "The polarisations' onsets lie close together: their spread, from where one reaches 1 per μm to where all do, is 0.03 eV.", "Up to 13 eV, the mean ε₂, smoothed, has peaks of 4.9 at 9.6 eV and 4.9 at 11.7 eV.", "The onsets share the error of HSE06's gap. In our tests on crystals other than halides to which it gave 4 to 6 eV, HSE06 missed 14 measured band gaps by 0.4 eV on average, nearly always too narrow, and 28 edges of absorption by as much, either way."]}, "run_times": {"this_property": ["HSE06 single point (40 atoms, 2×2×2 k-mesh): 37 s on 16 vCPUs (AMD EPYC).", "r²SCAN single point with independent-particle optics, 2 runs (40 atoms, 3×3×3 k-mesh): 62 s (1 k-point for the optics, 149 empty bands) and 27 min (201 empty bands) on 16 vCPUs (AMD EPYC).", "Together these used 7.7 vCPU-hours."]}}